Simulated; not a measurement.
{"formula": "WCl4", "space_group": "P-1", "property": "a structure, formation energy and energy above competing phases from up to four learned potentials", "method": {"name": "a look by learned potentials, starting from the crystal as relaxed in r²SCAN+U+rVV10 (U = 3 eV on W)", "program": "UPET 0.3.1; MACE 0.3.16; ASE 3.30", "run_in": "the learned potential PET-OMATPES", "as_run": ["Learned potentials relaxed the crystal again, with its symmetry kept, so the structure and all values here come from their relaxations and not from DFT's. They give no moments and no gap. This is PET-OMATPES's structure."], "in_general": "Up to four learned potentials, and not DFT, relax the crystal, its elements and its likeliest competing phases: PET-MAD 1.6 and PET-OMATPES, which learned r²SCAN, and PET-OMat and MACE-MPA-0, which learned PBE. The first that suits it gives the values. None has dispersion or tells magnetic orders apart. For nine in ten dense, nonmagnetic crystals, volume was within 1% of r²SCAN's, and energy above competing phases within 25 meV per atom. ASE relaxes each structure, and our own scripts compare their energies. A gas is taken as a solid, with a fixed correction to r²SCAN's gas in the potentials that learned that functional."}, "notes": ["potential | learned from | space group | volume (Å³ per atom) | formation energy (eV per atom) | height above the lowest mixture (meV per atom)", "Fixed settings of the potentials' relaxations of a crystal and its competing phases, unless a run says otherwise: BFGS moves the atoms and the cell together, in steps of up to 0.15 Å, until the forces are under 0.003 eV/Å or ten energies in a row lie within 0.04 meV per atom. It stops after 300 steps, or fewer in a cell of over 20 atoms, and has then settled only if its energy moved by under 2 meV per atom in the last fifth of those steps."], "caution": "Some of these results are doubtful; see the notes after them.", "values": {"volume_in_a_learned_potential_at_its_own_relaxed_structure_in_Å³_per_atom": 24.42, "formation_energy_in_a_learned_potential_at_its_own_relaxed_structures_in_eV_per_atom": -1.051, "energy_above_competing_phases_in_a_learned_potential_at_its_own_relaxed_structures_in_meV_per_atom": -15}, "structure": {"cell": {"a": 6.724, "b": 6.839, "c": 6.901, "alpha": 104.88, "beta": 106.7, "gamma": 115.57}, "sites": [["W", "2i", 0.2459, 0.2465, 0.0004], ["Cl", "2i", 0.0221, 0.7996, 0.8192], ["Cl", "2i", 0.0363, 0.7713, 0.3012], ["Cl", "2i", 0.4701, 0.7349, 0.6989], ["Cl", "2i", 0.4792, 0.6938, 0.1745]], "relaxed_in": "r²SCAN+U+rVV10 (U = 3 eV on W)", "starting_structure": "a calculated one from the Materials Project"}, "notes_on_the_results": {"notes": ["Learned potentials relaxed the crystal again, with its symmetry kept, so the structure and all values here come from their relaxations and not from DFT's. They give no moments and no gap. This is PET-OMATPES's structure.", "Relaxed WCl₄: space group C2/m, 10 atoms in the primitive cell, 24.42 Å³ per atom, 4.43 g/cm³", "{\"group\": \"C2/m\", \"cell\": {\"a\": 12.127, \"b\": 6.47, \"c\": 8.253, \"beta\": 131.03}, \"sites\": [[\"W\", \"4g\", 0, 0.2035, 0], [\"Cl\", \"4i\", 0.2141, 0, 0.1868], [\"Cl\", \"4i\", 0.3223, 0, 0.8451], [\"Cl\", \"8j\", 0.0212, 0.2383, 0.2958]]}", "The crystal began in space group P-1 with 10 atoms in the primitive cell, and ended within 0.03 Å of this higher symmetry.", "Neighbours: W has 6 Cl (2 at 2.29, 2 at 2.37 and 2 at 2.52 Å) and 1 W at 2.63 Å [WCl₆ octahedron, angles 81 to 112°]. Cl1 has 2 W at 2.37 Å (68° apart). Cl2 has 2 W at 2.52 Å (99° apart). Cl3 has 1 W at 2.29 Å.", "The strongest bonds, judged by their lengths, form chains, and the shortest contact between those is Cl–Cl at 3.63 Å.", "PET-OMATPES | r²SCAN | C2/m | 24.42 | −1.051 | −15", "PET-OMat | PBE | P-1 | 29.39 | −0.838 | 2", "MACE-MPA-0 | PBE | Immm | 28.78 | −0.830 | 23", "Each potential's energies are on its own scale. It relaxed the elements too, and the listed phases that were likeliest to compete: 9 compounds of other formulas. In PET-OMATPES the energy above these competing phases is −15 meV per atom, which is the height above the mixture.", "PET-MAD is left out, since it learned from calculations without spin. Given the above, the following numbers count as no result, and can be far off. PET-MAD gave a volume of 24.16 Å³ per atom, a formation energy of −1.045 eV per atom and a height of −17 meV per atom above the lowest mixture.", "In PET-OMATPES, the lowest mixture is 60% WCl₅ (structure by analogy, space group P-1) and 40% WCl₃ (structure by analogy, space group R-3m), by atoms. In PET-OMat and MACE-MPA-0, it is 53% WCl₃ (structure by analogy, space group R-3m) and 47% WCl₆ (from the Materials Project, space group R-3), by atoms. In PET-MAD, it is 53% WCl₃ (structure by analogy, space group R-3m) and 47% WCl₆ (from the Materials Project, space group P-3m1), by atoms.", "PET-OMATPES learned plain r²SCAN, with no Hubbard U and no fitted references, so its energies aren't on the scale of a ground state in r²SCAN+U+rVV10. This crystal's bonds form no network in three dimensions. If its parts are held together only weakly, the volume can be far off, since the energy then changes little with the gaps between them and no potential has dispersion.", "Relaxing the crystal took 20 steps in PET-OMATPES (from PET-MAD's result), 93 steps in PET-OMat and 62 steps in MACE-MPA-0."], "on_the_method": {"caveats": ["PET-OMATPES learned plain r²SCAN, with no Hubbard U and no fitted references, so its energies aren't on the scale of a ground state in r²SCAN+U+rVV10. This crystal's bonds form no network in three dimensions. If its parts are held together only weakly, the volume can be far off, since the energy then changes little with the gaps between them and no potential has dispersion."]}}, "run_times": {"this_calculation": ["The learned potentials MACE-MPA-0, PET-MAD, PET-OMat and PET-OMATPES, relaxation in each, 14 runs: from 26 s (1 atom) to 76 s (20 atoms) on 4 vCPUs (AMD EPYC), summing to 12 min."]}}